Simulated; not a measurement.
{"formula": "Tl2HgSnTe4", "space_group": "I-42m", "property": "second-order optical susceptibility", "method": {"name": "r²SCAN perturbation theory to third order, for the electrons at low frequency with the ions held, on the structure from r²SCAN+rVV10", "program": "The DFT code, with our own scripts for the figures over directions", "known_error": "The error of these figures isn't known, since our tests against measurement counted no such run."}, "notes": ["The response has local fields but no excitons, and keeps r²SCAN's own gap, which is about 0.6 eV on its k-mesh, though a mesh can miss the band edges.", "The values leave out spin–orbit coupling."], "caution": "Some of these results are doubtful; see the notes after them.", "structure": {"cell": {"a": 8.491, "c": 7.223}, "sites": [["Tl", "4c", 0, 0.5, 0], ["Hg", "2a", 0, 0, 0], ["Sn", "2b", 0, 0, 0.5], ["Te", "8i", 0.1819, 0.1819, 0.2606]], "relaxed_in": "r²SCAN+rVV10", "starting_structure": "a measured one from the Crystallography Open Database"}, "values": {"powder_d_pm_per_V": null, "largest_d_with_pump_and_harmonic_polarised_alike_pm_per_V": null}, "ground_state": {"method": "r²SCAN+rVV10", "program": "dft", "energy_above_hull_meV_per_atom": 0, "magnetic_order": "none"}, "notes_on_the_results": {"notes": ["This run failed a check, so its figures are only in these notes, as calculated, and aren't given as values. In r²SCAN+rVV10 the gap is only 0.22 eV, under our limit of 0.3 eV, below which a response of third order may be far off. In r²SCAN+rVV10 the least direct gap is only 0.62 eV, under our limit of 0.7 eV, below which a response of third order depends strongly on the gap, and may not be converged.", "d = χ⁽²⁾/2 in pm/V, with x, y and z along a, b and c: d₁₄ = −123, and symmetry gives the rest.", "Kurtz and Perry's root mean square over orientations, as for a powder, is 104 pm/V. With the pump and its harmonic polarised alike, d reaches 142 pm/V, at θ = 55° from z and φ = 45° from x.", "The electrons' refractive index at low frequency is 3.584 for light polarised across c and 3.897 along it. Miller's ratio, the powder's d over the cube of the mean susceptibility of 12.6, is 0.052 pm/V. The run bounds its own numerical error at 0.04 pm/V in an entry of d.", "The remaining notes are on the crystal's structure and ground state.", "In r²SCAN+rVV10, a gap as narrow as this crystal's is often half the real one, or less."]}, "run_times": {"this_property": ["r²SCAN DFPT Raman tensors and χ⁽²⁾ with their ground state (8 atoms, 4×4×4 k-mesh, 8×8×8 k-mesh for the density and further k-points of its own for the field's response): 16 min on 16 vCPUs (AMD EPYC)."]}}